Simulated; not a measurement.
{"formula": "Ba2LaV3O11", "space_group": "P2_1/c", "property": "spin–orbit splittings at the band edges", "method": {"name": "r²SCAN with spin–orbit coupling", "program": "dft", "known_error": "In our tests on 11 semiconductors with no atom heavier than tellurium, r²SCAN's split-off energies were typically 5% under the measured ones (in Carrier and Wei, arXiv:cond-mat/0403409), while its gaps are usually too narrow, and its spin splittings have had only one test against measurement (Sakano et al., arXiv:1205.3005)."}, "notes": ["The bands, and so the gap, were made self-consistent with spin–orbit coupling, with no atom moved.", "The crystal has an inversion, which with time reversal keeps every level twofold, so no band's spins are split.", "Coordinates of k are in the reciprocal axes of the conventional cell.", "The remaining notes are on the crystal's structure and ground state.", "In our tests on thirteen oxides of pentavalent V, the gap in r²SCAN was from 13% narrower than the measured one to 30% wider, and more often wider."], "structure": {"cell": {"a": 12.465, "b": 7.796, "c": 11.313, "beta": 103.1}, "sites": [["Ba", "4e", 0.0535, 0.2469, 0.3887], ["Ba", "4e", 0.2624, 0.7269, 0.9403], ["La", "4e", 0.4984, -0.0002, 0.2093], ["V", "4e", 0.1802, 0.0205, 0.1714], ["V", "4e", 0.1833, 0.0199, 0.6702], ["V", "4e", 0.4011, 0.2462, 0.4754], ["O", "4e", 0.1075, 0.5575, 0.7671], ["O", "4e", 0.1113, 0.5608, 0.0389], ["O", "4e", 0.1217, 0.5529, 0.5334], ["O", "4e", 0.126, 0.5553, 0.2792], ["O", "4e", 0.1657, 0.2497, 0.6667], ["O", "4e", 0.282, 0.14, 0.4459], ["O", "4e", 0.3105, 0.5574, 0.7137], ["O", "4e", 0.3142, 0.555, 0.193], ["O", "4e", 0.3834, 0.0365, 0.972], ["O", "4e", 0.4804, 0.2088, 0.3698], ["O", "4e", 0.4817, 0.2082, 0.6199]], "relaxed_in": "r²SCAN", "starting_structure": "a calculated one from the Materials Project"}, "values": {"r²SCAN_gap_without_the_coupling_eV": 3.93, "r²SCAN_gap_with_the_coupling_eV": 3.93, "valence_top_at": "zone-boundary point k = (0.5, 0, 0)", "conduction_bottom_at": "near k = (0, 0.46, 0)", "valence_spin_splitting_meV": 0, "valence_spin_splitting_coefficient_α_eV_Å": 0, "conduction_spin_splitting_meV": 0, "conduction_spin_splitting_coefficient_α_eV_Å": 0}, "ground_state": {"method": "r²SCAN", "program": "dft", "energy_above_hull_meV_per_atom": 6, "magnetic_order": "none"}, "notes_on_the_results": {"notes": ["Without the coupling, neither edge is a threefold level that lies clear of the other bands, so no split-off energy is given."]}, "run_times": {"this_property": ["r²SCAN+SOC single point with band energies (68 atoms, 12 k-points, with a search for the band edges over many further k-points): 3.4 min on 16 vCPUs (Intel Xeon)."]}}